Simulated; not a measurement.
{"formula": "PbSe", "space_group": "Fm-3m", "property": "point defect", "of": {"defect": "Se on Pb's site"}, "method": {"name": "r²SCAN+rVV10 supercell at one k-point, searched from several starting structures in PBEsol, corrected for its size, and set against HSE06's band edges", "program": "VASP 6.6.1, with our DFT code for the band edges and the permittivity, and pydefect 0.10.1 for the correction", "known_error": "This sort of defect wasn't checked systematically, but donors' levels deeper than 0.1 eV were 0.4 eV from measured ones on average, and anion vacancies' 0.6 eV; formation energies were 0.5 eV off for Schottky and Frenkel pairs, nearly all in halides, and a like calculation of neutral oxygen vacancies was 0.8 eV off."}, "notes": ["Charges from +2 to −2 were calculated, in a supercell of 54 atoms whose images lie 13.0 Å apart. There, at one mean-value k-point, away from Γ, VASP relaxed 19 defect structures with PBEsol, and then, with r²SCAN+rVV10, the best at each charge that the defect held. A relaxation stops, often at its first step in the second functional, once it is predicted to gain under 4 meV more in the first or 8 meV in the second, and that gain is counted. One that runs out of steps may have up to 50 meV left. The size correction (after Kumagai and Oba) uses a static permittivity of over 200.", "The remaining notes are on the crystal's structure and ground state.", "Without spin–orbit coupling, the gap in r²SCAN+rVV10 of a compound of Pb, Bi or Po can be far wider than the real one, as it is in PbTe and Bi₂Te₃.", "With spin–orbit coupling a gap in r²SCAN+rVV10 is usually too narrow, so it needn't be nearer the real one than the gap without."], "caution": "Some of these results are doubtful; see the notes after them.", "structure": {"cell": {"a": 6.14}, "sites": [["Pb", "4a", 0, 0, 0], ["Se", "4b", 0.5, 0.5, 0.5]], "relaxed_in": "r²SCAN+rVV10", "starting_structure": "a calculated one from the Materials Project"}, "values": {"host_band_gap_eV": 0.72, "stable_charges": [0, -2], "further_charges_may_be_stable": true, "transition_levels": [{"charges": "0/-2", "above_valence_band_eV": 0.12, "below_conduction_band_eV": 0.61}], "formation_energy_with_fermi_level_at_valence_band_top_eV": {"+2": 1.14, "+1": 1.15, "0": 1.11, "-2": 1.34}, "formation_energy_with_fermi_level_in_mid_gap_eV": 0.61, "growth_for_these_energies": {"favours_the_defect": "most", "chemical_potentials_from_elements_at_0_K_eV": {"Se": 0.0, "Pb": -1.34}, "in_equilibrium_with": ["elemental Se"]}, "opposite_growth": {"chemical_potentials_from_elements_at_0_K_eV": {"Se": -1.34, "Pb": 0.0}, "in_equilibrium_with": ["elemental Pb"], "adds_to_formation_energy_eV": 2.68}}, "ground_state": {"method": "r²SCAN+rVV10", "program": "our DFT code", "energy_above_hull_meV_per_atom": 0, "magnetic_order": "none"}, "notes_on_the_results": {"notes": ["Aligned by the mean electrostatic potential, HSE06's valence-band top lies 0.11 eV below r²SCAN+rVV10's, and its conduction-band bottom 0.04 eV above r²SCAN+rVV10's, whose gap is 0.57 eV with the supercell's settings. Spin–orbit coupling is left out, and may narrow that gap by up to about 1 eV. Unless it is said below, a deep level stays put while those edges move, so its depth changes by that edge's shift.", "The level (0/−2) takes more than one electron at once (negative U), and there the charge −1 lies 0.11 eV higher by a hydrogen-like estimate. No positive state was found to be stable in the gap (though the crossing (+2/0) lies only 0.01 eV inside the valence band).", "At a charge of 0, it has 3 Se at 2.50 to 2.65 Å, where Pb had 6 Se at 3.07 Å (of which 3 Se are now 3.99 to 4.04 Å away), and lies 1.3 Å off the site. At a charge of −2, it has 2 Se at 2.40 to 2.99 Å and 1 Pb at 2.86 Å, where Pb had 6 Se at 3.07 Å (of which 4 Se are now 3.65 to 4.60 Å away), and lies 1.7 Å off the site, and one Se atom has moved 0.7 Å away from the defect's site.", "At a charge of +2 it or the atoms near it can rearrange, but the best such structure that was found misses being stable by 0.03 eV where it comes nearest: it has 3 Se at 2.41 to 2.47 Å, where Pb had 6 Se at 3.07 Å (of which 3 Se are now 3.51 to 3.59 Å away), and lies 0.7 Å off the site.", "The charge +1 would be stable if its energy weren't taken to move with the valence-band top from r²SCAN to HSE06. In our runs HSE06 gave about two thirds of such defects a positive charge, so any level near that band may be wrong, and +1 may be stable.", "With the Fermi level less than 0.05 eV below the conduction-band bottom its energy is below zero, so it would form until it had pushed the Fermi level back.", "At a charge of +1, where it isn't stable, the last carriers may be the band's own, which only so small a cell holds near the defect. Only the nearest neighbours are listed, so longer bonds may be left out.", "The remaining notes are on the crystal's structure and ground state.", "The crystal's relaxation began in space group Pnma with 8 atoms in the primitive cell, and ended within 0.03 Å of the higher symmetry of space group Fm-3m.", "An estimate puts this formula's other structure higher. It rests on a stored DFT result in our DFT code's r²SCAN+rVV10."]}, "run_times": {"this_property": ["Our DFT code, r²SCAN single point, 2 runs (2 atoms): 3 s (6×6×6 k-mesh) and 4 s (9×9×9 k-mesh) on 4 vCPUs (AMD EPYC).", "Our DFT code, r²SCAN single point with band energies, 3 runs (2 atoms, 7×7×7 k-mesh): from 3 s (bands at 73 k-points) to 4 s (bands at 4 k-points) on 4 vCPUs (AMD EPYC), summing to 10 s.", "Our DFT code, HSE06 single point (2 atoms, 6×6×6 k-mesh): 6 s on 16 vCPUs (AMD EPYC).", "Our DFT code, r²SCAN DFPT Γ-point phonons, permittivity and Born charges with their ground state (2 atoms, 9×9×9 k-mesh, further k-points of its own for the field's response): 20 s on 4 vCPUs (AMD EPYC).", "Our DFT code, r²SCAN DFPT Γ-point phonons with their ground state (2 atoms, 14×14×14 k-mesh): 7 s on 16 vCPUs (AMD EPYC).", "pydefect, finite-size charge corrections, 19 runs: 2 to 4 s each on 4 vCPUs (AMD EPYC), summing to 44 s.", "Its runs, timed or not, include those on the perfect crystal, and any on an element, but not those behind its hull of competing phases."]}}